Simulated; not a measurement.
{"film": "amorphous Si₄O₅N₂", "guest": "Ag", "charge": "0", "method": "Plane-wave PAW DFT in our DFT code, at Γ, in fixed periodic cells with one added atom of the guest. Many starts were proposed by a learned potential, and r²SCAN found every structure here, with a cutoff of 330 eV, coarse grids and a held total spin. Energies are single points at those structures, with a free spin and the program's search for lower electronic states, in r²SCAN, r²SCAN+rVV10 and PBEsol at 570 eV, and in HSE06 and DD-PBE0 at 510 eV. (The cutoffs are smooth, and the program's warnings quote their upper ends, 10% higher.) Another method may prefer another site, spin or path than r²SCAN's. DD-PBE0 is PBE0 with 1/ε∞ of exact exchange, here 0.39. A full shell with a wide gap was tested for a magnetic state only in r²SCAN. There is no spin–orbit coupling, and no thermal or zero-point term. A cell's highest filled and lowest empty Kohn–Sham levels are given where they lie at the guest, shifted for its images, which can put them outside the gap.", "cells": "The film is modelled by 6 periodic cells, with no surface, which were chosen from 32 for a low energy, a wide gap and few dangling bonds. First learned NEP potentials quenched them from the melt at a median rate of about 4 K/ps and a chosen density, with springs against gas molecules, and the learned PET-MAD-S 1.6 annealed those. r²SCAN, in an earlier build of our DFT code, then aged each by keeping whichever of over 100 local disturbances lowered it, and r²SCAN+rVV10 relaxed it to zero stress. This record uses 2 of them.", "check_against_measurements": "This film and charge haven't been checked. In the method's main check, which it missed, singly charged ions' barriers in SiO₂ and As₂Se₃ were about a quarter too low. Six looser comparisons were from 56% too low to 31% too high, and four disputed or doubtful measurements were missed by factors of 2 to 9.", "known_errors": "Cells' barriers scatter by a median 21% of their mean. A missed chain leaves a barrier too high, and a missed site too low. Searched twice as hard from another seed, 11 barriers under 2.8 eV moved by a mean of 7% (37% at worst). Higher ones are usually too high: 11 moved by a mean of 12% (39% at worst), mostly downwards. The RPA, at r²SCAN's structures, differed from 113 full shells' barriers by a mean of 4%, and VASP's r²SCAN from 14 barriers by 1%. In cells four times as large, 9 barriers at charge +1 moved by a mean of 1.4%, and 3 other saddles weren't found again. Real films have rarer and deeper traps, and other defects, than a few small cells do.", "film_alone": {"atoms_in_a_cell": {"N": 20, "O": 50, "Si": 40}, "density_g_per_cm3": 2.5, "r²SCAN_permittivity_at_Γ_as_a_median_of_three_cells": {"static": 4.71, "optical": 2.55}, "gap_at_Γ_eV": {"r²SCAN": 4.7, "r²SCAN+rVV10": 4.6, "PBEsol": 4.09, "HSE06": 5.65, "DD-PBE0": 7.7}}, "definitions": "A cell's barrier is the highest top on the lowest chain of hops found that takes the guest from its lowest site to a site at least 10 Å away, and counts from the lowest site. The search, in r²SCAN, pulled the guest from the low sites in many directions, ran elastic bands between some of them, converged the saddles that mattered, and relaxed to both sides of each. The other methods were run only at the first site and r²SCAN's one or two highest tops, so they can miss their own highest. It's that atom's own barrier, with no field and no other defect. The charge is the whole cell's, and the barrier has no correction for its images. The film's strain energy is that of its atoms as they stand, with the guest taken away, over the untouched film. Its lasting change compares the last site with the first, each emptied and relaxed. Two of the film's atoms count as bonded up to 0.33 Å over their covalent radii's sum, unless both are Si, Ge, B or P and they share two or more N, O or C neighbours. A bond is listed as broken or made only if their distance also changes by over 0.5 Å, and a metal's contacts with metals, Si or Ge aren't listed.", "this_charge's_mean_energy_over_the_stablest_at_mid-gap_eV": {"r²SCAN": 0.0, "HSE06": 0.24}, "mean_barrier_eV": {"r²SCAN": 1.93, "r²SCAN+rVV10": 1.92, "PBEsol": 1.81, "HSE06": 1.93, "DD-PBE0": 1.91}, "methods_spread_percent_of_r²SCAN's": 6, "methods_agree_on_the_cells'_order": true, "rates": {"about": "log₁₀ of the rate a second of such a move, from each method's mean barrier, with an assumed prefactor of 10¹³ a second, no field, and the film and the charge unchanged. An error of 0.2 eV is 1.5 powers of ten at 400 °C.", "100 °C": {"r²SCAN": -13.1, "r²SCAN+rVV10": -12.9, "PBEsol": -11.4, "HSE06": -13.1, "DD-PBE0": -12.8, "r²SCAN's_slowest_and_fastest_cells": [-15.4, -10.7]}, "400 °C": {"r²SCAN": -1.4, "r²SCAN+rVV10": -1.4, "PBEsol": -0.6, "HSE06": -1.4, "DD-PBE0": -1.3, "r²SCAN's_slowest_and_fastest_cells": [-2.7, -0.2]}}, "by_cell": {"cell 1": {"search": "345 pulls and 16 bands met 39 sites and 10 converged saddles, in 7,817 force calls, of which the last 3,651 gained little or nothing.", "barrier_eV": {"r²SCAN": 1.76, "r²SCAN+rVV10": 1.74, "PBEsol": 1.42, "HSE06": 1.78, "DD-PBE0": 1.87}, "r²SCAN": {"lowest_site": {"film's_bonds_changed": {"broken": {"Si–N": 1, "Si–O": 1}, "made": {"Si–O": 1}}, "neighbours_Å": "N 2.15, N 2.43, O 2.68", "guest's_Bader_charge_e": 0.59, "cell's_moment_μB": 1.0, "film's_strain_energy_eV": 2.62, "atoms_within_3.6_Å_of_the_guest_xyz": "N -0.33 -1.74 1.21; N -0.65 1.19 -2.01; O -2.30 1.37 0.05; N 0.53 -1.71 -2.20; Si -0.18 -0.31 -2.89; O 0.11 0.14 2.99; Si -2.36 1.40 -1.58; Si -1.54 -2.72 0.64; Si -0.41 -1.40 2.85; O 2.71 1.94 1.30"}, "highest_top": {"distance_from_the_lowest_site_Å": 9.5, "film's_bonds_changed_since_then": {"broken": {"Si–O": 1}, "made": {"Si–N": 1, "Si–O": 1}}, "neighbours_Å": "O 2.34, O 2.61, O 2.68", "guest's_Bader_charge_e": 0.17, "cell's_moment_μB": 1.0, "guest's_Hirshfeld_moment_μB": 0.45, "highest_filled_level": {"over_the_film's_valence_edge_eV": 3.75, "share_on_the_guest": 0.45}, "film's_strain_energy_eV": 0.28, "atoms_within_3.6_Å_of_the_guest_xyz": "O 0.29 0.65 2.22; O 0.65 -0.16 -2.52; O -2.21 -1.36 0.67; O -2.06 -0.51 -1.78; N 2.64 -1.04 -0.53; Si -0.83 -0.78 -2.86; Si 2.08 -0.88 -2.17; Si -3.06 -0.65 -0.49; Si 1.56 1.68 2.20; O 2.77 1.74 -0.74; Si 0.20 -0.58 3.31; O 1.35 2.90 1.12; O -0.91 -1.63 2.86; Si 3.40 0.43 0.10"}, "hops": [{"top_eV": 1.6, "neighbours_at_the_top_Å": "N 2.26", "next_site_eV": 0.81, "neighbours_there_Å": "none (the nearest is O at 2.89)", "guest_moves_Å": 7.8, "film's_largest_move_Å": 1.1, "lesser_sites_passed": 4}, {"top_eV": 1.76, "neighbours_at_the_top_Å": "O 2.34, O 2.61, O 2.68", "next_site_eV": 1.42, "neighbours_there_Å": "O 2.62, N 2.63", "guest_moves_Å": 4.9, "film's_largest_move_Å": 0.2}], "film's_bonds_changed_at_the_end": {"broken": {"Si–O": 1}, "made": {"Si–N": 1, "Si–O": 1}}, "lasting_change_in_the_film_eV": 0.0}}, "cell 2": {"search": "158 pulls and 18 bands met 38 sites and 8 converged saddles, in 4,296 force calls, of which the last 3,742 gained little or nothing.", "barrier_eV": {"r²SCAN": 2.1, "r²SCAN+rVV10": 2.09, "PBEsol": 2.21, "HSE06": 2.08, "DD-PBE0": 1.96}, "r²SCAN": {"lowest_site": {"film's_bonds_changed": {"broken": {"Si–N": 1}}, "neighbours_Å": "N 2.17, Si 2.46, O 2.64, O 2.70", "guest's_Bader_charge_e": 0.4, "cell's_moment_μB": 1.0, "guest's_Hirshfeld_moment_μB": 0.3, "highest_filled_level": {"over_the_film's_valence_edge_eV": 1.31, "share_on_the_guest": 0.32}, "lowest_empty_level": {"over_the_film's_valence_edge_eV": 2.41, "share_on_the_guest": 0.32}, "film's_strain_energy_eV": 2.48, "atoms_within_3.6_Å_of_the_guest_xyz": "N -1.97 0.76 -0.48; Si 0.73 2.12 0.99; O 2.07 -0.70 1.48; O 1.75 -1.96 -0.63; O -1.13 -2.55 0.95; Si -3.04 -0.53 -0.38; O 1.22 1.58 2.44; Si -2.01 1.99 -1.61; N 0.03 -1.75 -2.78; O -0.56 2.23 -2.37; O 1.91 2.75 0.09; Si 2.91 -1.72 0.51; Si 1.65 -2.14 -2.25; Si 2.25 0.38 2.70; O -3.20 -1.03 1.18"}, "highest_top": {"distance_from_the_lowest_site_Å": 6.8, "film's_bonds_changed_since_then": "none", "neighbours_Å": "O 2.16, O 2.35, O 2.42, O 2.67, Si 2.86", "guest's_Bader_charge_e": 0.7, "cell's_moment_μB": 1.0, "film's_strain_energy_eV": 2.89, "atoms_within_3.6_Å_of_the_guest_xyz": "O -0.48 -1.41 -1.56; O 1.35 1.84 -0.58; O -0.05 1.65 1.77; O -0.06 -0.76 2.55; O -1.98 -1.67 1.16; Si 0.84 2.60 0.78; Si -0.57 -2.14 1.81; N 0.35 -2.84 0.51; Si -0.70 0.68 2.92; Si -0.65 -0.59 -2.97; Si -0.01 -2.96 -1.19; O 3.18 0.36 0.24; O -1.72 0.59 -2.71; Si 2.90 1.38 -1.00; O 0.64 0.22 -3.42"}, "hops": [{"top_eV": 1.95, "neighbours_at_the_top_Å": "N 2.12, O 2.21, O 2.31", "next_site_eV": 1.43, "neighbours_there_Å": "O 2.36, N 2.40, N 2.57, O 2.57, O 2.61", "guest_moves_Å": 4.6, "film's_largest_move_Å": 0.6}, {"top_eV": 2.1, "neighbours_at_the_top_Å": "O 2.16, O 2.35, O 2.42, O 2.67, Si 2.86", "next_site_eV": 1.29, "neighbours_there_Å": "O 2.33, N 2.50, O 2.62, O 2.71", "guest_moves_Å": 4.6, "film's_largest_move_Å": 0.6}, {"top_eV": 1.74, "neighbours_at_the_top_Å": "O 2.31, O 2.58, N 2.66, N 2.68, Si 2.73", "next_site_eV": 1.49, "neighbours_there_Å": "N 2.41, O 2.54", "guest_moves_Å": 3.2, "film's_largest_move_Å": 0.2}], "film's_bonds_changed_at_the_end": "none", "lasting_change_in_the_film_eV": 0.0}}}, "doubts": ["Some of these results are doubtful; see the notes after them."], "notes_on_the_results": {"doubts": ["At the lowest site in cell 1, in r²SCAN, r²SCAN+rVV10, PBEsol, HSE06 and DD-PBE0, much of the spin lies in the film, away from the guest.", "At the highest top in cell 2, in r²SCAN, r²SCAN+rVV10, PBEsol, HSE06 and DD-PBE0, much of the spin lies in the film, away from the guest."]}, "run_times": ["further relaxations at one charge, in r²SCAN at the searches' cutoff, in our DFT code, 2 runs (111 atoms): 67 to 85 s each on one H100.", "a stretch of the search for hops, in r²SCAN at the searches' cutoff, in our DFT code, 2 runs (111 atoms): 856 to 1,513 s each on one H100.", "bands that could complete a lower chain, in r²SCAN at the searches' cutoff, in our DFT code, 2 runs (111 atoms): 22 to 29 s each on one H100.", "single points in r²SCAN, with the search for lower states, in our DFT code, 4 runs (110 to 111 atoms): 278 to 657 s each on 8 vCPUs (AMD EPYC 9755).", "single points in r²SCAN, then r²SCAN+rVV10, then PBEsol, with the search for lower states, in our DFT code, 6 runs (111 atoms): 157 to 253 s each on 8 vCPUs (AMD EPYC 9755).", "single points in HSE06, then DD-PBE0, with the search for lower states, in our DFT code, 6 runs (111 atoms): 23 to 43 s each on one H100.", "relaxations of the film with the guest taken out, in r²SCAN at the searches' cutoff, in our DFT code, 2 runs (110 atoms): 241 to 290 s each on 4 vCPUs (AMD EPYC 9755)."]}